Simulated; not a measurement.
{"formula": "MnInIBr4", "space_group": "C2/m", "property": "relaxed structure and formation energy", "method": {"name": "r²SCAN+U+rVV10 (U = 1.7 eV on Mn)", "program": "dft", "known_error": "On oxides and halides with a U in our tests, it missed measured formation enthalpies by 0.03 eV per atom and volumes by 2% on average. Its competing phases and elements may have used any of our builds. Put on one zero, their energies agreed within 0.13 meV per atom in nine of ten, but about one magnetic run in fifty ended in another state."}, "notes": ["A learned potential took the relaxation's first steps, and DFT finished it. No distortion of lower symmetry was looked for, except any that an order of spins or orbitals brings, so the crystal may be unstable against one.", "The values with spin–orbit coupling rest on a further run, with no atom moved and the spins started along c. All the others leave it out.", "The hull is built from a list of measured and predicted phases of these elements, in the same method. Most of those were relaxed by a learned potential and then loosely by DFT, which in a few left the potential's cell as it was.", "The energies of the metals with a U, and of O₂, F₂ and Cl₂, each have a shift that is fitted to measured formation enthalpies.", "A label such as Br1 counts that element's sites, in the structure's order.", "Our list of phases has no other structure of this formula, so none was compared.", "In our tests on five chlorides and bromides, the gap in r²SCAN with a U was up to 1.5 eV too narrow.", "r²SCAN+U+rVV10 can choose the wrong magnetic order, or give one to a crystal that really has none."], "caution": "Some of these results are doubtful; see the notes after them.", "structure": {"cell": {"a": 12.89, "b": 7.711, "c": 11.076, "beta": 113.23}, "sites": [["Mn", "4i", 0.0089, 0, 0.1643], ["In", "4i", 0.3911, 0, 0.6674], ["I", "4i", 0.1735, 0, 0.071], ["Br", "4i", 0.2644, 0, 0.4303], ["Br", "4i", 0.3194, 0, 0.8428], ["Br", "8j", 0.0321, 0.246, 0.7034]], "relaxed_in": "r²SCAN+U+rVV10 (U = 1.7 eV on Mn)", "before_relaxation": {"source": "a calculated one from the Alexandria database", "space_group": "C2/m", "cell": {"a": 14.522, "b": 7.828, "c": 11.593, "beta": 113.94}, "sites": [["Mn", "4i", 0.0183, 0, 0.1613], ["In", "4i", 0.37, 0, 0.659], ["I", "4i", 0.1536, 0, 0.0576], ["Br", "4i", 0.2793, 0, 0.4233], ["Br", "4i", 0.282, 0, 0.8028], ["Br", "8j", 0.0045, 0.2508, 0.7134]]}}, "values": {"formation_energy_eV_per_atom": -0.92, "energy_above_hull_meV_per_atom": 120, "band_gap_eV": 2.57, "gap_is_direct": true, "least_direct_gap_eV": 2.57, "density_g_per_cm3": 4.05, "volume_Å3_per_atom": 36.13, "magnetic_order": "antiferromagnetic", "kind_of_order_is_decided_in_this_method": true, "net_moment_μB_per_formula_unit": 0.0, "formation_energy_with_spin_orbit_eV_per_atom": -0.914, "band_gap_with_spin_orbit_eV": 2.49, "dimensions_of_bonding": 1, "is_polar": false, "nearest_neighbours_Å": {"In–Br": 2.46, "Mn–Br": 2.58, "Mn–I": 2.7}, "neighbours": {"Mn": "3 Br (2 at 2.58 and 1 at 3.45 Å) and 2 I at 2.70 and 2.74 Å", "In": "4 Br (1 at 2.46, 1 at 2.49 and 2 at 2.59 Å) [InBr₄ tetrahedron, angles 98 to 123°]", "I": "2 Mn at 2.70 and 2.74 Å (82° apart)", "Br1": "1 In at 2.49 Å and 1 Mn at 3.45 Å (In–Br–Mn 156°)", "Br2": "1 In at 2.46 Å", "Br3": "1 Mn at 2.58 Å and 1 In at 2.59 Å (Mn–Br–In 111°)"}, "shortest_distances_of_other_pairs_Å": {"Mn–Mn": 3.55}, "lowest_mixture_of_other_formulas": [{"formula": "MnBr2", "space_group": "P-3m1", "share_of_atoms": 0.429, "formation_energy_eV_per_atom": -1.259, "structure_is_from": "the Materials Project"}, {"formula": "InBr3", "space_group": "C2/m", "share_of_atoms": 0.381, "formation_energy_eV_per_atom": -1.007, "structure_is_from": "the Materials Project"}, {"formula": "InI3", "space_group": "C2/m", "share_of_atoms": 0.191, "formation_energy_eV_per_atom": -0.614, "structure_is_by_analogy": true}], "energy_above_that_mixture_meV_per_atom": 120}, "notes_on_the_results": {"notes": ["The crystal's relaxation moved far from the starting structure.", "Through its 2 I and 3 Br, Mn shares an edge with 1 Mn, and corners with 3 In. Through its 4 Br, In shares corners with 3 Mn.", "The strongest bonds, judged by their lengths, form chains, and the shortest contact between those is Mn–Br at 3.45 Å.", "The formation energy is relative to Mn's fitted energy, fcc In, solid I₂ and solid Br₂.", "Occupations of the d shells' natural orbitals, out of 1 for each spin, with U = 1.7 eV on Mn: Mn, majority 1.00 × 4, 0.99 and minority 0.10, 0.08, 0.05, 0.03 × 2.", "The band gap is direct, at Γ."]}, "run_times": {"relaxation_and_ground_state": ["The learned potential PET-OMat, first guess at the structure, which DFT may not use (14 atoms): 12 s on 4 vCPUs (AMD EPYC).", "r²SCAN+U+rVV10 single point, 7 runs (14 atoms, spin-polarised): from 14 s (15 k-points, light settings) to 43 s (18 k-points) on 4 vCPUs (Intel Xeon), summing to 2.4 min.", "r²SCAN+U+rVV10 single point, 26 runs (spin-polarised, light settings): from 7 s (28 atoms, 6 k-points) to 34 s (28 atoms, 24 k-points) on 16 vCPUs, summing to 7.2 min.", "r²SCAN+U+rVV10 relaxation, 4 runs (14 atoms, spin-polarised): from 6 s (18 k-points, 2 steps) to 41 s (75 k-points, 9 steps) on 16 vCPUs, summing to 1.9 min.", "r²SCAN+U+rVV10 single point with band energies, 3 runs (14 atoms, spin-polarised): from 11 s (15 k-points, bands at 9 k-points) to 39 s (75 k-points, bands at 60 k-points) on 16 vCPUs (Intel Xeon), summing to 84 s.", "r²SCAN+U+rVV10+SOC single point with band energies (14 atoms, 15 k-points, bands at 9 k-points): 46 s on 16 vCPUs (Intel Xeon).", "Together these used 3.2 vCPU-hours."]}}